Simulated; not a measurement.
{"formula": "Bi2W2O9", "space_group": "Pbcn", "property": "surface energy and band edges", "of": {"face": "(0 1 0)", "termination": "2 O, with 4 O at 0.13 Å beneath it as cut"}, "method": {"name": "r²SCAN on a slab, with HSE06 for the band edges that are marked so", "program": "dft", "known_error": "In our tests on ten faces, ionisation energies were on average 0.4 eV off in HSE06 and 0.8 in r²SCAN, and up to 1.1 and 1.7 too low (MgO), and seven faces' affinities 0.3 and 0.4 eV off on average, and up to 0.9 and 1.2; the surface energy is untested."}, "notes": ["The cut parts a slightly buckled plane of atoms, and a face that ends in the whole plane can have very different values.", "The cut breaks 9.2 Bi–O (2.18 to 2.52 Å) and 6.1 W–O (1.79 to 2.16 Å) bonds per nm², for the two new faces together.", "The slab is bare and stoichiometric. A learned potential (PET-OMat) chose its cut and starting positions, from which r²SCAN relaxed it, with its middle held. A reconstruction may have been missed."], "caution": "Some of these results are doubtful; see the notes after them.", "values": {"surface_energy_J_per_m2": 0.82, "ionisation_energy_eV": 7.53, "electron_affinity_eV": 4.71, "ionisation_energy_hse06_eV": 8.07, "electron_affinity_hse06_eV": 4.48, "gap_at_face_eV": 2.82, "tensile_surface_stress_averaged_over_directions_N_per_m": 0.4, "outer_atoms_move_out_from_slab_middle_A": {"O": -0.02}}, "structure": {"cell": {"a": 23.837, "b": 5.437, "c": 5.458}, "sites": [["Bi", "8d", 0.1963, 0.2282, 0.134], ["W", "8d", 0.0764, 0.2543, 0.6666], ["O", "4c", 0, 0.6911, 0.25], ["O", "8d", 0.0655, 0.0423, 0.4256], ["O", "8d", 0.0879, 0.4695, 0.9937], ["O", "8d", 0.1514, 0.1809, 0.7269], ["O", "8d", 0.2498, 0.0121, 0.414]], "relaxed_in": "r²SCAN", "starting_structure": "a measured one from the Crystallography Open Database", "slab": {"atoms": 156, "thickness_A": 16.3, "surface_cell": {"a": 5.46, "b": 23.84, "gamma": 90.0}}}, "ground_state": {"method": "r²SCAN", "program": "dft", "energy_above_hull_meV_per_atom": 0, "magnetic_order": "none"}, "notes_on_the_results": {"notes": ["Relaxing forms new W–O bonds of 1.71 Å in place of severed ones.", "It moves O atoms by up to 2.6 Å, so the values are of a face that has rearranged, and may no longer end as it was cut.", "The surface stress isn't converged with thickness: a thinner slab gives 0.6 N/m.", "The values leave out spin–orbit coupling, which takes the crystal's gap from 2.82 to 2.73 eV, and can move both band edges.", "Another cut of this face, which the learned potential puts about as low or lower, wasn't calculated to the end or failed a check.", "The remaining notes are on the crystal's structure and ground state.", "Without spin–orbit coupling, a wide gap in r²SCAN of an oxide of Bi is typically within about 10% of the measured edge of absorption."]}, "run_times": {"this_property": ["The learned potential PET-OMat, first guess at the structure, which DFT may not use (52 atoms): 14 s on 4 vCPUs (AMD EPYC).", "The learned potential PET-OMat, screening and relaxations of candidate slabs, 4 runs: from 5.4 min (at most 128 atoms, 1 face) to 24 min (at most 200 atoms, 9 faces) on 16 vCPUs (AMD EPYC), summing to 46 min.", "r²SCAN relaxation in a fixed cell, 8 runs (cell with vacuum): from 31 s (52 atoms, 9 k-points, 9 steps) to 5.6 min (260 atoms, 3 k-points, 10 steps) on 16 vCPUs (AMD EPYC), summing to 17 min.", "r²SCAN single point, 13 runs: from 14 s (52 atoms, 9 k-points, cell with vacuum) to 3.1 min (260 atoms, 4 k-points, cell with vacuum) on 16 vCPUs (AMD EPYC), summing to 12 min.", "r²SCAN single point (52 atoms, 20 k-points): 20 s on 4 vCPUs (AMD EPYC).", "r²SCAN single point with band energies, 5 runs: from 11 s (52 atoms, 18 k-points, bands at 1 k-point) to 7.2 min (260 atoms, 4 k-points, bands at 13 k-points, cell with vacuum) on 16 vCPUs (AMD EPYC), summing to 15 min.", "HSE06 single point with band energies (52 atoms, 18 k-points, bands at 4 k-points): 67 s on 32 vCPUs (AMD EPYC).", "HSE06 single point, out of memory (156 atoms, 3 k-points, cell with vacuum): 74 s on 16 vCPUs (AMD EPYC).", "HSE06 single point (52 atoms, 9 k-points, cell with vacuum): 10 min on 16 vCPUs (AMD EPYC).", "HSE06 single point (104 atoms, 3 k-points, cell with vacuum): 43 min on 32 vCPUs (Intel Xeon).", "Together these used 51 vCPU-hours.", "These runs were for 4 cuts of its faces together."]}}